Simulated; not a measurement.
{"series": "Capture at the (0/-1) level of C_i in silicon, alone and with a neighbouring defect", "what_changes": "the neighbour", "about": "These values are gathered from the members' own records, and the series may have further members that aren't given here. A pair of members is compared in the methods that have both. The methods disagree on it if two put it in opposite orders, each by more than any stated margin, and it's otherwise too close to tell if one is within that margin. Signs are counted likewise. A percentage is null where the mean size is within the margin. Agreement between methods doesn't show that they're right.", "quantities": [{"quantity": "the level above the valence band, in eV", "methods_and_checks": ["DFT, in supercells of 120 to 224 sites, with the screened hybrid HSE06, r²SCAN with 1/ε∞ of exact exchange (DD-r²SCAN), the middle-range hybrid HISS and plain r²SCAN. Each has its own band edges and its own curves, along the line between the two charges' minima. A small v is a vacancy. HSE06's levels passed their lab check, missing 55 measured ones, mostly in Si, Ge and GaN, by 0.13 eV on average (10% of the gap), while HISS's and r²SCAN's failed it. HSE06's differences within a host missed by 0.14 eV, nearly their own mean size, its only three in oxides were about 0.4 eV too shallow, and no gate oxide or silicon nitride was checked."], "members": [{"member": "C_i", "note": "Its own record has further notes.", "DD-r²SCAN": 0.94, "HISS": 1.26, "r²SCAN": 0.71}, {"member": "C_i–H_i", "note": "It's outside the gap in r²SCAN.", "DD-r²SCAN": 1.08, "HISS": 1.4, "r²SCAN": 0.81}, {"member": "C_i–N_i", "HSE06": 0.86, "DD-r²SCAN": 0.85, "HISS": 1.11, "r²SCAN": 0.61}, {"member": "N_Si–C_i"}, {"member": "C_i–F_i", "HISS": 0.99, "r²SCAN": 0.51}, {"member": "Ge_Si–C_i", "note": "Its own record has further notes.", "HSE06": 1.03, "DD-r²SCAN": 0.95, "HISS": 1.26}, {"member": "As_Si–C_i", "note": "Its own record has further notes. In As_Si–C_i(0), As has left its site.", "HSE06": 0.82, "DD-r²SCAN": 0.82, "HISS": 1.09}, {"member": "In_Si–C_i", "note": "Its own record has further notes.", "HSE06": 0.66, "DD-r²SCAN": 0.66, "HISS": 0.88, "r²SCAN": 0.44}, {"member": "Sn_Si–C_i", "note": "Its own record has further notes.", "DD-r²SCAN": 1.0, "r²SCAN": 0.76}, {"member": "Sb_Si–C_i", "note": "It's outside the gap in r²SCAN.", "HSE06": 1.06, "DD-r²SCAN": 1.06, "HISS": 1.37, "r²SCAN": 0.79}, {"member": "Au_Si–C_i", "note": "Its own record has further notes."}, {"member": "Bi_Si–C_i", "note": "Its own record has further notes.", "HSE06": 0.79, "DD-r²SCAN": 0.8, "r²SCAN": 0.55}]}, {"quantity": "the mean of the two charges' relaxation energies, in eV", "methods_and_checks": ["DFT, in supercells of 120 to 224 sites, with the screened hybrid HSE06, r²SCAN with 1/ε∞ of exact exchange (DD-r²SCAN), the middle-range hybrid HISS and plain r²SCAN. Each has its own band edges and its own curves, along the line between the two charges' minima. A small v is a vacancy. These missed their lab check: 20 in HSE06, mostly in GaN, were too large by 0.17 eV on average (53% of their mean), as an offset and not a factor, though changes within a host were good to 28%."], "members": [{"member": "C_i", "note": "Its own record has further notes.", "HSE06": 0.12, "DD-r²SCAN": 0.12, "HISS": 0.12}, {"member": "C_i–H_i", "r²SCAN": 0.15}, {"member": "C_i–N_i", "HSE06": 0.09, "DD-r²SCAN": 0.09, "HISS": 0.12, "r²SCAN": 0.07}, {"member": "N_Si–C_i"}, {"member": "C_i–F_i", "r²SCAN": 0.08}, {"member": "Ge_Si–C_i", "note": "Its own record has further notes.", "HSE06": 0.12, "DD-r²SCAN": 0.12}, {"member": "As_Si–C_i", "note": "Its own record has further notes. In As_Si–C_i(0), As has left its site.", "DD-r²SCAN": 0.09, "HISS": 0.12, "r²SCAN": 0.08}, {"member": "In_Si–C_i", "note": "Its own record has further notes.", "r²SCAN": 0.08}, {"member": "Sn_Si–C_i", "note": "Its own record has further notes.", "DD-r²SCAN": 0.09, "r²SCAN": 0.08}, {"member": "Sb_Si–C_i", "DD-r²SCAN": 0.18}, {"member": "Au_Si–C_i", "note": "Its own record has further notes. In HSE06, DD-r²SCAN and HISS Au_Si–C_i(0) changes its electronic state on the way to the valence band, probably as its remaining electron hops to the carrier's atom.", "HSE06": 0.09, "DD-r²SCAN": 0.08, "r²SCAN": 0.06}, {"member": "Bi_Si–C_i", "note": "Its own record has further notes.", "DD-r²SCAN": 0.09, "HISS": 0.12, "r²SCAN": 0.08}]}, {"quantity": "the classical barrier to capturing an electron, in eV, where the level is in the gap and the curves give one under 2.5", "methods_and_checks": ["DFT, in supercells of 120 to 224 sites, with the screened hybrid HSE06, r²SCAN with 1/ε∞ of exact exchange (DD-r²SCAN), the middle-range hybrid HISS and plain r²SCAN. Each has its own band edges and its own curves, along the line between the two charges' minima. A small v is a vacancy. These missed their lab check: half of 16 in HSE06 were 0.12 to 2.3 eV where the measured activation energy is under 0.09, so a high one doesn't show that the real capture is slow."], "members": [{"member": "C_i", "note": "Its own record has further notes. HSE06's is not found, as the level stops moving."}, {"member": "C_i–H_i", "HSE06": 0.02, "DD-r²SCAN": 0.02, "HISS": 0.05}, {"member": "C_i–N_i", "HISS": 0.07, "r²SCAN": 0.03}, {"member": "N_Si–C_i", "HSE06": 0.0, "DD-r²SCAN": 0.0}, {"member": "C_i–F_i"}, {"member": "Ge_Si–C_i", "note": "Its own record has further notes. HSE06's is not found, as the level stops moving.", "r²SCAN": 0.0}, {"member": "As_Si–C_i", "note": "Its own record has further notes. In As_Si–C_i(0), As has left its site.", "HISS": 0.09, "r²SCAN": 0.05}, {"member": "In_Si–C_i", "note": "Its own record has further notes."}, {"member": "Sn_Si–C_i", "note": "Its own record has further notes.", "HSE06": 0.0, "DD-r²SCAN": 0.02, "HISS": 0.0}, {"member": "Sb_Si–C_i", "HSE06": 0.02, "HISS": 0.04}, {"member": "Au_Si–C_i", "note": "Its own record has further notes. HSE06's, DD-r²SCAN's, HISS's and r²SCAN's rest on an extended curve."}, {"member": "Bi_Si–C_i", "note": "Its own record has further notes.", "r²SCAN": 0.08}]}, {"quantity": "the classical barrier to capturing a hole, in eV, where the level is in the gap and the curves give one under 2.5", "methods_and_checks": ["DFT, in supercells of 120 to 224 sites, with the screened hybrid HSE06, r²SCAN with 1/ε∞ of exact exchange (DD-r²SCAN), the middle-range hybrid HISS and plain r²SCAN. Each has its own band edges and its own curves, along the line between the two charges' minima. A small v is a vacancy. These missed their lab check: half of 16 in HSE06 were 0.12 to 2.3 eV where the measured activation energy is under 0.09, so a high one doesn't show that the real capture is slow."], "members": [{"member": "C_i", "note": "Its own record has further notes. HSE06's is not found, as the level stops moving."}, {"member": "C_i–H_i", "note": "HSE06's is not found, as too few points count."}, {"member": "C_i–N_i", "note": "HSE06's is not found, as too few points count. r²SCAN's rests on an extended curve."}, {"member": "N_Si–C_i", "note": "HSE06's is not found, as too few points count."}, {"member": "C_i–F_i", "note": "HSE06's, DD-r²SCAN's, HISS's and r²SCAN's rest on an extended curve."}, {"member": "Ge_Si–C_i", "note": "Its own record has further notes. HSE06's is not found, as the level stops moving."}, {"member": "As_Si–C_i", "note": "Its own record has further notes. In As_Si–C_i(0), As has left its site. HSE06's, DD-r²SCAN's and r²SCAN's rest on an extended curve."}, {"member": "In_Si–C_i", "note": "Its own record has further notes. HSE06's is 0.9 to 1.5, by where the extension begins. DD-r²SCAN's, HISS's and r²SCAN's rest on an extended curve. In HSE06 the range of the hole's barrier includes an extension from a point at which two orbitals seem to mix, which tends to be too high."}, {"member": "Sn_Si–C_i", "note": "Its own record has further notes. HSE06's is 1.5 to 2.4, by where the extension begins. DD-r²SCAN's rests on an extended curve. In HSE06 the range of the hole's barrier includes an extension from a point at which two orbitals seem to mix, which tends to be too high."}, {"member": "Sb_Si–C_i", "note": "HSE06's is not found, as too few points count."}, {"member": "Au_Si–C_i", "note": "Its own record has further notes. HSE06's, DD-r²SCAN's and HISS's rest on an extended curve. In HSE06, DD-r²SCAN and HISS Au_Si–C_i(0) changes its electronic state on the way to the valence band, probably as its remaining electron hops to the carrier's atom."}, {"member": "Bi_Si–C_i", "note": "Its own record has further notes. HSE06's is 1.3 to over 2.5, by where the extension begins. r²SCAN's rests on an extended curve. In HSE06 the range of the hole's barrier includes an extension from a point at which two orbitals seem to mix, which tends to be too high."}]}]}